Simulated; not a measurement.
{"formula": "BaCaGeS4", "space_group": "P2_1/m", "property": "lattice thermal conductivity", "of": {"temperature_K": 300}, "method": {"name": "harmonic phonons by finite displacements in r²SCAN+rVV10", "program": "Our DFT code for the forces and phonopy 4.13 for the interpolation, with our own scripts for the force constants and sums", "known_error": "In our tests of r²SCAN, 11 of 136 crystals with a measured structure had an imaginary mode, and in 7 crystals whose lowest mode was at 20i to 73i cm⁻¹, VASP's lay within 9 cm⁻¹ of it."}, "notes": ["The remaining notes are on the crystal's structure and ground state.", "The gap in r²SCAN+rVV10 is typically 20 to 30% too narrow, by our tests."], "caution": "Some of these results are doubtful; see the notes after them.", "values": {"conductivity_W_per_m_K": null}, "structure": {"cell": {"a": 6.6, "b": 6.697, "c": 8.36, "beta": 107.79}, "sites": [["Ba", "2e", 0.2382, 0.25, 0.4342], ["Ca", "2e", 0.27, 0.25, 0.9452], ["Ge", "2e", 0.7217, 0.25, 0.8179], ["S", "2e", 0.9109, 0.25, 0.64], ["S", "2e", 0.9233, 0.25, 0.0789], ["S", "4f", 0.5004, 0.0051, 0.2319]], "relaxed_in": "r²SCAN+rVV10", "starting_structure": "a calculated one, made by putting other elements into a structure from the Materials Project or the Crystallography Open Database and relaxing it with the learned potential PET-OMat"}, "ground_state": {"method": "r²SCAN+rVV10", "program": "our DFT code", "energy_above_hull_meV_per_atom": 11, "magnetic_order": "none"}, "notes_on_the_results": {"notes": ["No conductivity was calculated, since the Boltzmann equation needs every phonon to be real.", "There are imaginary modes at 4 of the 8 wavevectors that were calculated. The lowest calculated mode is 66i cm⁻¹ at Γ. It has 72% of its kinetic energy on S and 25% on Ca, and moves the atoms mostly along b. S moves furthest. So the crystal would distort at 0 K, unless zero-point motion prevents it. Heat can make such a structure stable, which harmonic phonons can't show."]}, "run_times": {"this_property": ["Our DFT code, r²SCAN+rVV10 single point (14 atoms, 48 k-points): 22 s on 4 vCPUs (AMD EPYC).", "Our DFT code, r²SCAN+rVV10 single point, 109 runs: from 6 s (14 atoms, 48 k-points) to 21 s (28 atoms, 24 k-points) on 16 vCPUs (AMD EPYC), summing to 26 min.", "Our DFT code, r²SCAN DFPT permittivity and Born charges with their ground state (14 atoms, 48 k-points, further k-points of its own for the field's response): 26 s on 16 vCPUs (AMD EPYC).", "phonopy, phonon spectrum and thermal properties from given force constants (14 atoms): 4 s on 4 vCPUs (AMD EPYC).", "phonopy, phonon density of states from given force constants (14 atoms): 2 s on 4 vCPUs (AMD EPYC).", "Together these used 7.0 vCPU-hours."]}}